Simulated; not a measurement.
{"formula": "C18H15CrNO3", "space_group": "P-1", "property": "doping limits", "method": {"name": "r²SCAN+rVV10 supercells of the charged native defects, at one k-point, corrected for their size, and set against HSE06's band edges", "program": "VASP 6.6.1, with our DFT code for the band edges and the permittivity, and pydefect 0.10.1 for the correction", "known_error": "Where two crystals' limits differed by 0.75 eV or more, the one with the lower value had reached the higher measured carrier density in 26 of 26 p-type pairs, mostly against three oxides, and 36 of 47 n-type ones, and in wide gaps the limits can be too hopeful by 0.7 eV or more."}, "notes": ["A limit is the Fermi level at which the first of these native defects costs nothing, and says nothing of whether a dopant dissolves or is shallow.", "The remaining notes are on the crystal's structure and ground state.", "In a crystal of molecules, the gap in r²SCAN+rVV10 was typically 35 to 45% narrower than by G₀W₀ in our tests."], "structure": {"cell": {"a": 7.853, "b": 10.054, "c": 10.762, "alpha": 92.39, "beta": 110.73, "gamma": 107.06}, "sites": [["N", "2i", 0.0404, 0.3791, 0.2054], ["H", "2i", 0.0699, 0.9368, 0.4097], ["H", "2i", 0.0721, 0.1541, 1.0163], ["H", "2i", 0.1019, 0.6754, 0.0205], ["H", "2i", 0.0969, 0.0255, 0.8231], ["H", "2i", 0.117, 0.8557, 0.6132], ["H", "2i", 0.1569, 0.3247, 0.576], ["H", "2i", 0.1826, 0.8096, 0.8476], ["H", "2i", 0.2481, 0.7647, 0.449], ["H", "2i", 0.2201, 0.5085, 0.0619], ["H", "2i", 0.2597, 0.559, 0.7944], ["H", "2i", 0.2844, 0.3914, 0.8501], ["H", "2i", 0.35, 0.5381, 0.519], ["H", "2i", 0.4333, 0.6547, 0.3543], ["H", "2i", 0.4261, 0.6616, 0.1187], ["H", "2i", 0.4201, 0.3746, 0.2122], ["Cr", "2i", 0.292, 0.9383, 0.2351], ["C", "2i", 0.0058, 0.1729, 0.9147], ["C", "2i", 0.0201, 0.1004, 0.8066], ["C", "2i", 0.0285, 0.7603, 0.6321], ["C", "2i", 0.0636, 0.7353, 0.7633], ["C", "2i", 0.0733, 0.8768, 0.3253], ["C", "2i", 0.0955, 0.7295, 0.1069], ["C", "2i", 0.1221, 0.3393, 0.4718], ["C", "2i", 0.1744, 0.7801, 0.3476], ["C", "2i", 0.1859, 0.4744, 0.3056], ["C", "2i", 0.1878, 0.7059, 0.238], ["C", "2i", 0.2308, 0.4587, 0.4404], ["C", "2i", 0.3004, 0.6036, 0.2661], ["C", "2i", 0.359, 0.0306, 0.1084], ["C", "2i", 0.3459, 0.4902, 0.82], ["C", "2i", 0.3534, 0.5651, 0.1482], ["C", "2i", 0.3786, 0.1107, 0.3365], ["C", "2i", 0.468, 0.075, 0.6944], ["C", "2i", 0.4789, 0.4748, 0.1829], ["O", "2i", 0.3164, 0.0875, 0.6493], ["O", "2i", 0.4058, 0.0954, 0.0324], ["O", "2i", 0.434, 0.2221, 0.4]], "relaxed_in": "r²SCAN+rVV10", "starting_structure": "a measured one from the Crystallography Open Database"}, "values": {"host_band_gap_eV": 3.98, "p_type_limit_above_valence_band_eV": null, "n_type_limit_below_conduction_band_eV": null, "growth_for_these_limits": "the one that needs the least gas"}, "ground_state": {"method": "r²SCAN+rVV10", "program": "our DFT code", "energy_above_hull_meV_per_atom": 273, "magnetic_order": "none"}, "notes_on_the_results": {"notes": ["The limits are from vacancies of N, H, Cr, C and O; the vacancies of whole C₁₅NH₁₅ and CO groups; interstitial N, H, Cr, C and O; the antisites N on H, N on Cr, N on C, N on O, H on N, H on Cr, H on C, H on O, Cr on N, Cr on H, Cr on C, Cr on O, C on N, C on H, C on Cr, C on O, O on N, O on H, O on Cr and O on C. Of the sites of H and C, only three each were calculated. Net charges are in brackets, with any spin. The elements' usual charges are no guide here, so each is taken with its electrons paired at growing charges of both signs, up to one that is too great for it, and beyond 4 only as far as its ions' full charges lead. Unpaired electrons are tried where one of those states has a level for them. A listed state needn't be the defect's stable one anywhere in the gap, and at a high charge may include carriers that the host traps beside it. A defect that rebuilds its bonds in a way that wasn't calculated may cost less, which would make a limit too hopeful. No group was calculated as an interstitial. The supercell has 152 atoms, and its images lie 10.8 Å apart. There, at one mean-value k-point, away from Γ, VASP relaxed 592 defect structures with PBEsol, and then, with r²SCAN+rVV10, each defect's best at each charge that it held. A relaxation stops, often at its first step in the second functional, once it is predicted to gain under 4 meV more in the first or 8 meV in the second, and that gain is counted. One that runs out of steps may have up to 50 meV left. The size correction (after Kumagai and Oba) uses a static permittivity of 3.2 to 3.6 by axis.", "Aligned by the mean electrostatic potential, HSE06's valence-band top lies 0.41 eV below r²SCAN+rVV10's, and its conduction-band bottom 0.43 eV above r²SCAN+rVV10's, whose gap is 3.14 eV with the supercell's settings. HSE06 can make a gap this wide too narrow, and both limits too hopeful. In our tests the limits were up to 0.7 eV too hopeful in main-group oxides and nitrides, and the gaps fell shortest in salts, while those of titanates and a tantalate were about right. The chemical potentials are bounded by the crystal's competing phases, calculated in our DFT code with r²SCAN+rVV10 at 0 K, and by H₂, N₂ and O₂ at 1000 K and 1 bar, with free energies from CODATA and the NIST-JANAF tables. Any lower form of its own formula is ignored. These energies put the crystal 273 meV per atom above its competing phases of other formulas, so it is taken as level with them, which narrows the chemical potentials' range or fixes them. No growth is in equilibrium with so unstable a crystal. Its own atoms' chemical potentials are on average 0.27 eV higher than those that are used, and one element's may be many times that, which could shift a limit either way. By that average the C₁₅NH₁₅ vacancy, which sets the n-type limit, would cost 8.5 eV more. So that limit doesn't count as a value, by any hybrid's band edges.", "p-type limit: not settled, since a calculation gave no energy for interstitial Cr (2+), Cr on H (3+) and Cr on O (4+), which might pin first. The structures that did settle put it at 0.73 eV or more, counted from the valence-band top into the gap. With the Fermi level at that value, interstitial H (+) costs nothing. This is with chemical potentials, counted from the elements at 0 K, of −0.51 eV for N, −0.32 eV for H, −2.40 eV for Cr, 0.00 eV for C and −2.60 eV for O, in equilibrium with elemental C, solid CH₄ from the Materials Project, solid CrO(OH) from the Materials Project, solid NH₃·H₂O and solid Cr(OH)₃ (structure by analogy). By these energies the crystal can't form from H₂, N₂ and O₂ at 1000 K and 1 bar (−0.71 eV for H, −1.03 eV for N and −1.10 eV for O), so the growth that needs the least of those gases is taken, whether or not it is the best. For p-type doping it is usually the worst. The limit depends on how stable solid Cr(OH)₃ really is, for which only a predicted structure was used.", "In that growth, with the Fermi level at the valence-band top, the formation energies, in the order in which the donors would pin it, are −0.73 eV for interstitial H (+), −0.36 eV for N on C (+), −0.09 eV for H on C (+), 0.55 eV for the C vacancy (+, spin 1/2), 0.72 eV for O on N (+), 1.66 eV for the C vacancy (2+), 1.15 eV for H on O (+), 1.31 eV for N on Cr (+), 1.35 eV for H on Cr (+), 1.42 eV for N on O (+), 3.55 eV for interstitial C (2+), 1.80 eV for the N vacancy (+), 2.04 eV for O on H (+), 2.39 eV for the H vacancy (+), 2.53 eV for C on N (+), 2.53 eV for interstitial C (+, spin 1/2), 5.14 eV for Cr on C (2+), 3.26 eV for Cr on H (+, spin 2), 6.87 eV for Cr on O (2+), 3.47 eV for Cr on C (+, spin 1/2), 3.62 eV for interstitial N (+), 3.84 eV for C on H (+), 3.98 eV for O on C (+, spin 1/2), 4.84 eV for Cr on O (+, spin 5/2) and 5.82 eV for Cr on N (+, spin 2). Where a defect costs more at a greater charge, by these energies it never takes that charge with the Fermi level in the gap. For a lower form of the H vacancy (+), the CO vacancy (+), a lower form of interstitial N (+), a lower form of interstitial C (2+), N on H (+), a lower form of Cr on N (+, spin 2), Cr on H (2+), a lower form of Cr on O (2+), a lower form of C on H (+), C on O (2+) and O on C (2+) there is only a rough estimate from PBEsol, by which each would pin the Fermi level later. Interstitial H (+) has 1 N at 1.02 Å.", "n-type limit, only for information: 2.25 eV, counted from the conduction-band bottom into the gap. With the Fermi level there, the C₁₅NH₁₅ vacancy (−, spin 1/2) costs nothing. This is in the same growth. The limit depends on how stable solid Cr(OH)₃ really is, for which only a predicted structure was used.", "In that growth, with the Fermi level at the conduction-band bottom, the formation energies, in the order in which the acceptors would pin it, are −2.25 eV for the C₁₅NH₁₅ vacancy (−, spin 1/2), −0.93 eV for N on O (−), −1.36 eV for the C₁₅NH₁₅ vacancy (2−, spin 1), −0.66 eV for N on Cr (−), −0.65 eV for H on C (−), −0.63 eV for O on H (−), −0.35 eV for the CO vacancy (−, spin 1/2), −0.13 eV for the N vacancy (−), 0.16 eV for interstitial H (−), 0.56 eV for the CO vacancy (2−), 0.32 eV for C on Cr (−, spin 1/2), 0.33 eV for N on C (−), 1.03 eV for C on Cr (2−, spin 1), 0.67 eV for interstitial N (−), 0.76 eV for the H vacancy (−), 0.84 eV for C on N (−), 1.85 eV for N on H (2−), 2.38 eV for interstitial C (2−), 1.21 eV for N on H (−, spin 1/2), 2.45 eV for interstitial O (2−), 1.30 eV for the Cr vacancy (−, spin 1/2), 2.75 eV for the C vacancy (2−), 2.88 eV for C on O (2−), 3.18 eV for H on N (2−), 1.73 eV for O on N (−), 3.72 eV for O on C (2−), 1.90 eV for interstitial O (−, spin 1/2), 1.95 eV for interstitial C (−, spin 1/2), 4.28 eV for the O vacancy (2−), 6.60 eV for Cr on N (3−, spin 2), 2.23 eV for the C vacancy (−, spin 1/2), 4.77 eV for Cr on C (2−, spin 1), 2.39 eV for H on N (−, spin 1/2), 2.41 eV for H on O (−), 2.83 eV for C on O (−, spin 1/2), 5.71 eV for Cr on N (2−, spin 3/2), 2.87 eV for O on C (−, spin 1/2), 2.93 eV for C on H (−), 8.98 eV for Cr on O (3−, spin 1/2), 6.01 eV for interstitial Cr (2−, spin 2), 3.07 eV for the O vacancy (−, spin 1/2), 6.90 eV for Cr on O (2−, spin 1), 4.35 eV for Cr on H (−, spin 2), 4.52 eV for Cr on C (−, spin 3/2), 5.59 eV for Cr on N (−, spin 2) and 6.83 eV for Cr on O (−, spin 3/2). Where a defect costs more at a greater charge, by these energies it never takes that charge with the Fermi level in the gap. For a lower form of the C vacancy (2−), interstitial N (3−), a lower form of interstitial Cr (2−, spin 2), a lower form of interstitial O (2−), H on Cr (−), H on C (3−), a lower form of Cr on H (−, spin 2), Cr on H (3−), a lower form of Cr on C (2−, spin 1), Cr on C (4−), a lower form of Cr on O (2−, spin 1), a lower form of Cr on O (−, spin 3/2), a lower form of C on Cr (2−, spin 1) and a lower form of O on C (2−) there is only a rough estimate from PBEsol, by which each would pin the Fermi level later. Around the C₁₅NH₁₅ vacancy (−, spin 1/2), one O atom nearby moves 1.4 Å.", "The N vacancy (3+), the N vacancy (2+), the H vacancy (3+), the H vacancy (2+), the Cr vacancy (2+), the Cr vacancy (+), the C vacancy (4+), the C vacancy (3+), the O vacancy (2+), the O vacancy (+), the C₁₅NH₁₅ vacancy (2+), the C₁₅NH₁₅ vacancy (+), the CO vacancy (2+), interstitial N (3+), interstitial N (2+), interstitial H (3+), interstitial H (2+), interstitial Cr (4+), interstitial C (4+), interstitial C (3+), interstitial O (2+), interstitial O (+), N on H (2+), N on Cr (3+), N on Cr (2+), N on C (3+), N on C (2+), N on O (3+), N on O (2+), H on N (2+), H on N (+), H on Cr (3+), H on Cr (2+), H on C (3+), H on C (2+), H on O (3+), H on O (2+), Cr on N (3+), Cr on N (2+), Cr on C (4+), Cr on O (6+), C on N (3+), C on N (2+), C on H (3+), C on H (2+), C on Cr (2+), C on Cr (+), C on O (4+), C on O (3+), O on N (3+), O on N (2+), O on H (3+), O on H (2+), O on Cr (2+), O on Cr (+), O on C (4+) and O on C (3+) are left out, since each doesn't hold that charge here, and takes electrons from the valence band or from distant atoms. The N vacancy (3−), the N vacancy (2−), the H vacancy (3−), the H vacancy (2−), the Cr vacancy (2−), the C vacancy (4−), the C vacancy (3−), the O vacancy (4−), the O vacancy (3−), the C₁₅NH₁₅ vacancy (4−), the C₁₅NH₁₅ vacancy (3−), the CO vacancy (4−), the CO vacancy (3−), interstitial H (3−), interstitial H (2−), interstitial Cr (4−), interstitial Cr (3−), interstitial C (4−), interstitial C (3−), interstitial O (4−), interstitial O (3−), N on H (4−), N on H (3−), N on Cr (3−), N on Cr (2−), N on C (3−), N on C (2−), N on O (3−), N on O (2−), H on N (4−), H on N (3−), H on Cr (3−), H on Cr (2−), H on O (3−), H on O (2−), Cr on H (2−), Cr on O (4−), C on N (3−), C on N (2−), C on H (3−), C on H (2−), C on Cr (4−), C on Cr (3−), C on O (4−), C on O (3−), O on N (3−), O on N (2−), O on H (3−), O on H (2−), O on Cr (2−), O on Cr (−), O on C (4−) and O on C (3−) are left out, since each doesn't hold that charge here, and gives electrons to the conduction band or to distant atoms. Cr on H (5+) is left out, since it gave no energy, so a limit may in truth lie deeper in the gap. Whether a defect holds a charge was tested only in PBEsol or r²SCAN, so a state that is left out might be held with the Fermi level between r²SCAN's band edge and HSE06's. One of the runs for each of the CO vacancy (2+), interstitial N (+), interstitial Cr (4+), interstitial C (2+), interstitial C (4+), interstitial O (2+), N on H (2+), N on Cr (+), N on Cr (3+), H on N (2+), H on Cr (3+), H on O (3+), Cr on N (3+), Cr on C (2+), Cr on C (4+), Cr on O (2+), Cr on O (6+), C on O (2+), O on H (3+), O on C (2+), Cr on N (3−, spin 2), Cr on H (3−) and Cr on C (4−) gave no usable energy, so a cheaper form may have been missed. A hole or an electron in a wide orbital that is made of a band's own states is taken to move with that band's edge from r²SCAN to HSE06. The formation energies above include that change, which is 0.43 eV for the Cr vacancy (−, spin 1/2), 0.86 eV for the O vacancy (2−), 0.43 eV for the O vacancy (−, spin 1/2), 0.43 eV for the C₁₅NH₁₅ vacancy (2−, spin 1) and 0.43 eV for Cr on O (3−, spin 1/2).", "The remaining notes are on the crystal's structure and ground state.", "Its volume ends 5% smaller than in the measured structure from which it began. The calculation leaves out thermal and zero-point expansion."]}, "run_times": {"this_property": ["Our DFT code, r²SCAN single point, 2 runs (76 atoms): 13 s (18 k-points) and 30 s (60 k-points) on 16 vCPUs (Intel Xeon).", "Our DFT code, r²SCAN single point with band energies, 3 runs (76 atoms): from 33 s (18 k-points, bands at 30 k-points) to 82 s (18 k-points, bands at 96 k-points) on 16 vCPUs (Intel Xeon), summing to 2.5 min.", "Our DFT code, HSE06 single point with band energies (76 atoms, 12 k-points, bands at 2 k-points): 4.7 min on 32 vCPUs (Intel Xeon).", "Our DFT code, r²SCAN DFPT Γ-point phonons, permittivity and Born charges with their ground state (76 atoms, 18 k-points, further k-points of its own for the field's response): 5.8 min on 16 vCPUs (Intel Xeon).", "pydefect, finite-size charge corrections, 663 runs: 2 to 5 s each on 4 vCPUs, summing to 28 min.", "Its runs, timed or not, include those on the perfect crystal, and any on an element, but not those behind its hull of competing phases."]}}